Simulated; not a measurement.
{"formula": "InGa5As4", "space_group": "R3m", "property": "relaxed structure and formation energy", "method": {"name": "r²SCAN+rVV10", "program": "dft", "known_error": "On compounds with a large volume per atom in our tests, it missed measured formation enthalpies by 0.06 eV per atom and volumes by 1.7% on average. Its competing phases and elements may have used one too. Put on one zero, their energies agreed within 0.13 meV per atom in nine of ten, but about one magnetic run in fifty ended in another state."}, "notes": ["A learned potential took the relaxation's first steps, and DFT finished it. No distortion of lower symmetry was looked for, except any that an order of spins or orbitals brings, so the crystal may be unstable against one.", "The hull is built from a list of measured and predicted phases of these elements, in the same method. Most of those were relaxed by a learned potential and then loosely by DFT, which in a few left the potential's cell as it was.", "The states at the Fermi level are averaged over about 0.1 eV.", "A label such as Ga1 counts that element's sites, in the structure's order.", "The formation energy is relative to fcc In, α-Ga and grey As.", "Our list of phases has no other structure of this formula, so none was compared.", "The relaxed crystal is itself among the listed phases, one from the Materials Project."], "values": {"formation_energy_eV_per_atom": -0.292, "energy_above_hull_meV_per_atom": 61, "cohesive_energy_eV_per_atom": 3.3, "band_gap_eV": 0.0, "states_at_fermi_level_per_eV_per_atom": 0.08, "unenhanced_sommerfeld_coefficient_mJ_per_K2_per_mol_of_atoms": 0.18, "density_g_per_cm3": 5.37, "volume_Å3_per_atom": 23.58, "magnetic_order": "none", "dimensions_of_bonding": 3, "is_polar": true, "nearest_neighbours_Å": {"Ga–As": 2.42, "In–Ga": 2.64}, "neighbours": {"In": "4 Ga (1 at 2.64 and 3 at 2.78 Å)", "Ga1": "3 As at 2.44 Å and 1 In at 2.64 Å [GaAs₃, with angles of 108°]", "Ga2, Ga3 and Ga5": "4 As at 2.43 to 2.44 Å [GaAs₄ tetrahedron]", "Ga4": "1 As at 2.42 Å and 3 In at 2.78 Å", "As1, As2, As3 and As4": "4 Ga at 2.42 to 2.44 Å"}, "shortest_distances_of_other_pairs_Å": {"In–In": 3.97, "Ga–Ga": 3.97}, "lowest_mixture_of_other_formulas": [{"formula": "GaAs", "space_group": "F-43m", "share_of_atoms": 0.8, "formation_energy_eV_per_atom": -0.441, "structure_is_from": "the Materials Project"}, {"formula": "Ga", "share_of_atoms": 0.1}, {"formula": "In", "share_of_atoms": 0.1}], "energy_above_that_mixture_meV_per_atom": 61}, "structure": {"cell": {"a": 3.966, "c": 51.938}, "sites": [["In", "3a", 0, 0, 0], ["Ga", "3a", 0, 0, 0.0508], ["Ga", "3a", 0, 0, 0.24], ["Ga", "3a", 0, 0, 0.4475], ["Ga", "3a", 0, 0, 0.6363], ["Ga", "3a", 0, 0, 0.8437], ["As", "3a", 0, 0, 0.1931], ["As", "3a", 0, 0, 0.4006], ["As", "3a", 0, 0, 0.5897], ["As", "3a", 0, 0, 0.7968]], "relaxed_in": "r²SCAN+rVV10", "before_relaxation": {"source": "a calculated one from the Materials Project", "space_group": "R3m", "cell": {"a": 4.111, "c": 52.089}, "sites": [["In", "3a", 0, 0, 0], ["Ga", "3a", 0, 0, 0.052], ["Ga", "3a", 0, 0, 0.2417], ["Ga", "3a", 0, 0, 0.4487], ["Ga", "3a", 0, 0, 0.6379], ["Ga", "3a", 0, 0, 0.8452], ["As", "3a", 0, 0, 0.1941], ["As", "3a", 0, 0, 0.4011], ["As", "3a", 0, 0, 0.5912], ["As", "3a", 0, 0, 0.7974]]}}, "notes_on_the_results": {"notes": ["Through its 3 As, Ga1 shares corners with 9 Ga (Ga–As–Ga 108 to 111°). Through their 4 As, Ga2, Ga3 and Ga5 each share corners with 12 Ga (Ga–As–Ga 109 to 111°). Through its 1 As, Ga4 shares corners with 3 Ga (Ga–As–Ga 110°). That count leaves out In.", "No moments survive from a start with parallel spins."]}, "run_times": {"relaxation_and_ground_state": ["The learned potential PET-MAD, first guess at the structure, which DFT may not use (10 atoms): 18 s on 4 vCPUs (AMD EPYC).", "r²SCAN+rVV10 single point, 4 runs (10 atoms): from 12 s (169 k-points, light settings) to 23 s (400 k-points) on 4 vCPUs (AMD EPYC), summing to 72 s.", "r²SCAN+rVV10 relaxation (10 atoms, 196 k-points, 6 steps): 13 s on 16 vCPUs (AMD EPYC).", "r²SCAN+rVV10 single point with band energies (10 atoms, 200 k-points, bands at 148 k-points): 18 s on 16 vCPUs (AMD EPYC).", "Together these used 14 vCPU-minutes."]}}